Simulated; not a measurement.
{"material": "YH₂ on c-BN(001)", "family": "contacts to nitride semiconductors", "design": {"semiconductor": "c-BN", "face": "(001)", "contact": "YH2"}, "name": "YH₂ on c-BN(001)", "semiconductor": "c-BN", "semiconductor_face": "(001)", "contact": "YH2", "contact_structure": "relaxed from COD 9009050", "contact_space_group": "Fm-3m", "spin": "none, so any magnetic order is left out", "terminating_element": null, "segregated_element": null, "method": "Periodic cells of alternating semiconductor and contact, each with two interfaces and its own orientation of the contact, which takes the strain. The learned potential PET-MAD chose each cell's endings and arrangement. Our DFT code then relaxed all but the semiconductor's middle in r²SCAN (PAW, 480 eV). A barrier joins r²SCAN's Fermi level to the bulk's HSE06 band edges through the electrostatic potential in that middle, with spin–orbit coupling in the valence edge. It and the interface energy are means of the cell's two interfaces. The interface energy is against the bulk semiconductor and the strained contact, whose strain energy is the learned potential's, at the chemical potentials given, which are in the middle of any range that is left free, and against the pure element for any added atoms. That with no reservoir has each cell at the potentials that favour it least, of those that the two crystals allow. A relaxation has settled once its forces are under 0.12 eV/Å and the next step promises under 0.03 eV, or once they are under 0.35 eV/Å and two steps have gained under 0.03 eV.", "check_against_measurements": {"summary": "This method failed its comparison with measurements on such contacts. Against published electron barriers of 13 contacts on GaN and AlN, it was 1.16 eV off (root mean square), though studies of n-type and p-type layers differ by more than that among themselves. Within one study, the difference between two contacts was 1.00 eV off, which is worse than the 0.42 eV of predicting none. AlGaN₂, BN, most compounds and interface energies are unchecked. That comparison came before the search was made to favour stoichiometric faces, and a rerun of most of its cases was still worse than predicting none. The calculated gaps of GaN and AlN are 3.15 and 5.61 eV, against a measured 3.43 (Liu et al., MRS Proceedings) and 6.02 (Physical Review B 82, 075208, 2010). So these values are this method's, and aren't known to be a real contact's.", "properties": {}}, "notes": ["with one cell, the barrier is that of the arrangement found, and another search could give a different one", "every interface is clean and at 0 K; the search lets the outer 3 to 4 Å of each crystal mix, which for a reactive metal can take up most or all of the contact, as that may be only 11 Å thick", "the search is short and can miss the lowest arrangement, and the barriers have no image lowering or band bending", "the k-mesh is shifted to leave out the zone's centre, so states at a band's very edge aren't sampled; a negative barrier means that the Fermi level lies in the band, and its size is rough", "VASP supplied the band edges' small steps from the k-mesh to the true extrema, and the spin–orbit shift", "in choosing the cells, any more or less N than a stoichiometric face has was priced at whichever end of the semiconductor's range of chemical potentials favours it least"], "electron_barrier_eV": 2.36, "hole_barrier_eV": 3.42, "hse06_band_gap_eV": 5.78, "interface_energy_J_per_m2": 2.55, "interface_energy_with_no_reservoir_J_per_m2": 3.14, "values_are": "means over the cells", "cells_without_a_result": 0, "barrier_standard_error_eV": 0.95, "barrier_standard_error_is": "from the difference between a cell's two interfaces", "chemical_potentials_against_the_elements_eV": {"B": -1.32, "N": -1.32, "Y": -1.22, "H": -0.61}, "cells": [{"contact_face": "(100)", "contact_strains_percent": [-1.8, -1.8], "area_angstrom2": 26.1, "formula": "H19B44N45Y10", "electron_barrier_eV": 2.36, "hole_barrier_eV": 3.42, "interface_energy_J_per_m2": 2.55, "rough_electron_barriers_at_the_semiconductors_upper_and_lower_faces_from_the_field_in_its_middle_eV": [3.31, 1.42], "k_mesh": [6, 6, 1], "largest_force_eV_per_angstrom": 0.249, "relaxation_settled": true, "thickest_mixed_layer_angstrom": 0.2, "contact_atoms": 29, "contact_atoms_over_3.6_angstrom_from_the_semiconductors": 17, "structure_from_the_learned_potential": {"lattice_angstrom": [[5.11, 0.0, 0.0], [0.0, 5.11, 0.0], [1.31, 1.23, 33.576]], "species": ["H", "H", "H", "H", "Y", "Y", "N", "N", "H", "H", "B", "B", "B", "B", "N", "N", "N", "N", "B", "B", "B", "B", "N", "N", "N", "N", "B", "B", "B", "B", "N", "N", "N", "N", "B", "B", "B", "B", "N", "N", "N", "N", "B", "B", "B", "B", "N", "N", "N", "N", "B", "B", "B", "B", "N", "N", "N", "N", "B", "B", "B", "B", "N", "N", "N", "N", "B", "B", "B", "B", "N", "N", "N", "N", "B", "B", "B", "B", "N", "N", "N", "N", "B", "B", "B", "B", "N", "N", "N", "N", "B", "B", "B", "B", "H", "N", "N", "N", "Y", "Y", "H", "H", "H", "H", "Y", "Y", "H", "H", "H", "H", "Y", "Y", "H", "H", "H", "H", "Y", "Y"], "cartesian_positions_angstrom": [[5.066, 3.903, -12.826], [2.511, 1.348, -12.827], [5.068, 1.348, -12.749], [2.512, 3.903, -12.749], [1.24, 2.634, -11.468], [3.795, 0.08, -11.468], [2.477, 1.284, -9.954], [5.035, 3.842, -9.953], [2.219, 3.842, -9.812], [4.763, 1.291, -9.808], [3.726, 1.297, -9.043], [1.181, 3.852, -9.046], [1.515, 1.272, -8.89], [4.072, 3.826, -8.892], [3.809, 5.103, -8.13], [1.255, 2.551, -8.126], [1.258, 0.007, -8.123], [3.818, 2.562, -8.126], [-0.0, 0.01, -7.177], [0.005, 2.54, -7.177], [2.56, 5.097, -7.182], [2.56, 2.569, -7.18], [-0.002, 3.827, -6.311], [2.559, 1.275, -6.315], [5.109, 1.276, -6.304], [2.548, 3.835, -6.304], [3.833, 3.834, -5.395], [1.272, 3.833, -5.397], [1.282, 1.277, -5.397], [3.835, 1.276, -5.398], [1.279, 5.108, -4.51], [3.825, 2.553, -4.51], [3.837, 5.111, -4.508], [1.282, 2.556, -4.512], [2.552, 2.557, -3.598], [2.558, -0.001, -3.602], [5.111, 2.555, -3.607], [5.114, 0.001, -3.6], [2.555, 3.832, -2.71], [2.555, 1.278, -2.71], [5.11, 3.832, -2.71], [5.11, 1.278, -2.71], [3.832, 1.278, -1.807], [3.832, 3.832, -1.807], [1.278, 1.278, -1.807], [1.278, 3.832, -1.807], [3.832, 2.555, -0.903], [3.832, 5.11, -0.903], [1.278, 2.555, -0.903], [1.278, 5.11, -0.903], [0.0, 0.0, 0.0], [0.0, 2.555, 0.0], [2.555, 0.0, 0.0], [2.555, 2.555, 0.0], [0.0, 1.278, 0.903], [0.0, 3.832, 0.903], [2.555, 1.278, 0.903], [2.555, 3.832, 0.903], [1.278, 3.832, 1.807], [1.278, 1.278, 1.807], [3.832, 3.832, 1.807], [3.832, 1.278, 1.807], [1.278, 5.11, 2.71], [1.278, 2.555, 2.71], [3.832, 5.11, 2.71], [3.832, 2.555, 2.71], [2.556, 2.553, 3.614], [2.557, 0.0, 3.614], [0.0, 2.556, 3.61], [-0.0, 0.002, 3.617], [-0.0, 3.828, 4.513], [2.554, 3.831, 4.513], [2.549, 1.276, 4.515], [5.105, 1.284, 4.515], [1.278, 3.832, 5.412], [3.828, 1.282, 5.416], [3.833, 3.825, 5.414], [1.273, 1.284, 5.413], [1.279, 2.56, 6.312], [1.28, 5.111, 6.309], [3.834, -0.003, 6.316], [3.833, 2.555, 6.324], [2.565, 5.097, 7.2], [5.105, 5.103, 7.201], [0.008, 2.56, 7.217], [2.55, 2.576, 7.218], [0.01, 1.29, 8.114], [2.551, 1.294, 8.111], [2.551, 3.845, 8.121], [0.006, 3.836, 8.122], [1.288, 1.028, 8.859], [1.267, 3.941, 9.022], [3.867, 3.836, 9.1], [3.793, 1.282, 9.12], [1.263, 2.922, 9.836], [1.29, 0.088, 9.925], [3.839, 0.002, 9.933], [3.828, 2.56, 9.963], [2.583, 3.909, 11.355], [5.031, 1.249, 11.387], [1.257, 2.575, 12.781], [3.817, 0.033, 12.841], [1.26, 0.022, 12.873], [3.815, 2.588, 12.881], [2.532, 1.31, 14.165], [5.102, 3.85, 14.166], [1.262, 2.581, 15.482], [3.817, 0.025, 15.475], [1.262, 0.026, 15.489], [3.816, 2.58, 15.488], [2.543, 3.857, 16.813], [5.095, 1.3, 16.814], [3.818, 2.579, 18.134], [1.264, 0.024, 18.133], [3.819, 0.024, 18.14], [1.264, 2.579, 18.14], [5.098, 3.853, 19.449], [2.543, 1.298, 19.449]]}, "structure_relaxed_in_r2scan": {"lattice_angstrom": [[5.11, 0.0, 0.0], [0.0, 5.11, 0.0], [1.32, 1.259, 33.633]], "species": ["H", "H", "H", "H", "Y", "Y", "N", "N", "H", "H", "B", "B", "B", "B", "N", "N", "N", "N", "B", "B", "B", "B", "N", "N", "N", "N", "B", "B", "B", "B", "N", "N", "N", "N", "B", "B", "B", "B", "N", "N", "N", "N", "B", "B", "B", "B", "N", "N", "N", "N", "B", "B", "B", "B", "N", "N", "N", "N", "B", "B", "B", "B", "N", "N", "N", "N", "B", "B", "B", "B", "N", "N", "N", "N", "B", "B", "B", "B", "N", "N", "N", "N", "B", "B", "B", "B", "N", "N", "N", "N", "B", "B", "B", "B", "H", "N", "N", "N", "Y", "Y", "H", "H", "H", "H", "Y", "Y", "H", "H", "H", "H", "Y", "Y", "H", "H", "H", "H", "Y", "Y"], "cartesian_positions_angstrom": [[5.039, 3.867, -12.85], [2.485, 1.311, -12.851], [5.041, 1.309, -12.802], [2.486, 3.864, -12.801], [1.209, 2.601, -11.551], [3.764, 0.048, -11.55], [2.489, 1.268, -9.937], [5.047, 3.825, -9.94], [2.226, 3.843, -9.802], [4.782, 1.29, -9.801], [3.733, 1.294, -9.074], [1.178, 3.847, -9.075], [1.516, 1.273, -8.913], [4.074, 3.827, -8.916], [3.823, 5.108, -8.129], [1.269, 2.556, -8.125], [1.26, 0.002, -8.133], [3.819, 2.559, -8.132], [0.0, 0.017, -7.208], [0.007, 2.544, -7.207], [2.561, 5.095, -7.21], [2.559, 2.566, -7.208], [-0.003, 3.838, -6.321], [2.555, 1.277, -6.322], [5.11, 1.277, -6.313], [2.551, 3.828, -6.316], [3.833, 3.834, -5.405], [1.272, 3.834, -5.409], [1.282, 1.276, -5.405], [3.829, 1.277, -5.408], [1.279, 5.108, -4.51], [3.832, 2.555, -4.511], [3.832, 5.111, -4.508], [1.273, 2.557, -4.513], [2.552, 2.556, -3.608], [2.555, -0.0, -3.604], [5.108, 2.555, -3.604], [5.111, 0.0, -3.606], [2.555, 3.832, -2.71], [2.555, 1.278, -2.71], [5.11, 3.832, -2.71], [5.11, 1.278, -2.71], [3.832, 1.278, -1.807], [3.832, 3.832, -1.807], [1.278, 1.278, -1.807], [1.278, 3.832, -1.807], [3.832, 2.555, -0.903], [3.832, 5.11, -0.903], [1.278, 2.555, -0.903], [1.278, 5.11, -0.903], [0.0, 0.0, 0.0], [0.0, 2.555, 0.0], [2.555, 0.0, 0.0], [2.555, 2.555, 0.0], [0.0, 1.278, 0.903], [0.0, 3.832, 0.903], [2.555, 1.278, 0.903], [2.555, 3.832, 0.903], [1.278, 3.832, 1.807], [1.278, 1.278, 1.807], [3.832, 3.832, 1.807], [3.832, 1.278, 1.807], [1.278, 5.11, 2.71], [1.278, 2.555, 2.71], [3.832, 5.11, 2.71], [3.832, 2.555, 2.71], [2.554, 2.553, 3.612], [2.557, -0.003, 3.617], [0.002, 2.559, 3.618], [-0.001, 0.003, 3.615], [0.001, 3.838, 4.51], [2.554, 3.826, 4.51], [2.555, 1.278, 4.51], [5.111, 1.279, 4.512], [1.277, 3.829, 5.416], [3.832, 1.281, 5.418], [3.834, 3.826, 5.416], [1.279, 1.285, 5.42], [1.273, 2.56, 6.315], [1.277, 5.108, 6.305], [3.832, -0.001, 6.31], [3.833, 2.555, 6.319], [2.564, 5.091, 7.211], [5.099, 5.099, 7.213], [0.003, 2.552, 7.235], [2.549, 2.567, 7.229], [-0.001, 1.283, 8.117], [2.544, 1.286, 8.115], [2.554, 3.837, 8.113], [0.005, 3.831, 8.12], [1.281, 1.026, 8.861], [1.265, 3.918, 9.012], [3.868, 3.828, 9.103], [3.781, 1.28, 9.12], [1.282, 2.882, 9.779], [1.277, 0.072, 9.921], [3.83, -0.002, 9.932], [3.832, 2.553, 9.967], [2.594, 3.917, 11.343], [5.005, 1.218, 11.38], [1.251, 2.565, 12.735], [3.801, 0.018, 12.813], [1.254, 0.007, 12.826], [3.8, 2.579, 12.842], [2.52, 1.302, 14.166], [5.09, 3.837, 14.164], [1.251, 2.572, 15.477], [3.805, 0.015, 15.469], [1.252, 0.014, 15.478], [3.805, 2.571, 15.48], [2.529, 3.849, 16.783], [5.083, 1.292, 16.782], [3.807, 2.57, 18.117], [1.251, 0.016, 18.117], [3.807, 0.015, 18.121], [1.251, 2.57, 18.121], [5.084, 3.847, 19.451], [2.529, 1.292, 19.451]]}}], "notes_on_the_results": {"notes": ["in cell 1 one or more of the contact's atoms have at least four N neighbours, as in their nitride, which the mixed layer's thickness can miss; the barrier is that of this reacted interface", "the search could add or remove atoms at the chemical potentials given, as if from a reservoir, and the interface energy includes what that gained; had the two crystals been their only source, with pure elements left over, the same cells would give 3.14 J/m², or less if those elements reacted in turn"]}, "run_times": ["structure search with the learned potential PET-MAD, 2 runs (118 to 147 atoms): 580 to 1,130 s each on 16 vCPUs (AMD EPYC, Intel Xeon).", "r²SCAN relaxation in our DFT code (118 atoms): 208 s on 16 vCPUs (AMD EPYC).", "r²SCAN single point in our DFT code (118 atoms): 240 s on 16 vCPUs (AMD EPYC)."]}